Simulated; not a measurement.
{"material": "amorphous SiO₂/largely crystalline HfO₂ with an oxide layer of 75% Be and 25% Ge", "family": "dipole layers between amorphous silica and largely crystalline hafnia", "design": {"dopant": "Be", "codopant": "Ge", "share": 25}, "added_cations_1e14_per_cm2": {"Be": 5.44, "Ge": 1.81}, "method": "Learned potentials made this structure. NEP89 quenched the two films, and PET-MAD relaxed them, and then, with every mass set to 25 u, melted the middle of the stack at 5000 K, held it at 3200 K for 4.5 ps, cooled it to 1400 K in 9 ps and then to 100 K, and relaxed it. r²SCAN at 500 eV (PAW, Γ point, dipole correction) then relaxed it for up to 12 steps, towards 0.12 eV/Å. Atoms tagged 0 stayed where the potentials put them, and those tagged 2 moved as one body. The undoped stacks' and crystalline oxides' values were calculated beforehand in the DFT code, with the same PAW files. A threshold shift is the vacuum step of a blank, which is the same stack with a layer of HfO₂, less this stack's.", "check_against_measurements": "This method missed its check: for six elements, differences between mean shifts were 0.32 V off, where 0.25 was allowed and predicting no change gives 0.44. That supports a large change's direction, and not its size. The other quantities are unchecked. No measured shift was compared for Be. No measured shift was compared for Ge.", "limits": "There is no silicon channel, gate metal or fixed charge, and the layer was put at the interface by hand. The potentials have no explicit long-range electrostatics. PET-MAD's energies favour large dipoles more than r²SCAN's do, so it probably exaggerates differences between layers. The slab's free faces can set its gap. The melt's height is fixed by an assumed volume for each oxide, which the added thickness mostly repeats.", "note": "This is one small glass. Its step scatters from glass to glass by 0.6 to 1.2 V, depending on the layer, so only the mean of many is a prediction. A state's shares are as the DFT code divides it among the atoms, and another division would give other shares.", "zero_of_the_shifts": "The blank only adds HfO₂ to HfO₂, which should shift nothing, yet its vacuum step lies 0.26 ± 0.05 V from that of the stack with no layer, for an unknown cause. So the zero of these shifts is unsure by about that much, and those from the blank were mostly more negative than the measured ones.", "threshold_shift_of_all_cells_V": {"mean": 0.095, "standard_error": 0.079, "cells": 124, "mean_from_the_stack_with_no_layer": 0.355}, "r2SCAN": {"vacuum_step_hafnia_less_silica_eV": -0.453, "slab_gap_eV": 3.872, "highest_filled_state_shares": {"O": 0.95, "Si": 0.0, "Hf": 0.05, "Be": 0.0, "Ge": 0.0}, "lowest_empty_state_shares": {"O": 0.55, "Si": 0.03, "Hf": 0.17, "Be": 0.03, "Ge": 0.23}, "threshold_shift_V": -0.93, "largest_force_left_eV_per_angstrom": 0.081, "dopants": {"Be": {"effective_coordination_number": 3.25, "oxygen_bond_angstrom": 1.59, "share_of_its_oxygens_on_Si": 0.31, "share_of_its_oxygens_on_Hf": 0.75}, "Ge": {"effective_coordination_number": 4.37, "oxygen_bond_angstrom": 1.806, "share_of_its_oxygens_on_Si": 0.22, "share_of_its_oxygens_on_Hf": 0.78}}, "Si_O_Si_bridges": 42, "oxygens_on_one_Si": 12, "O_O_bonds": 0}, "structure_from_the_learned_potentials": {"cell_angstrom": [10.5, 10.5, 28.0], "elements": "O O O O O O O O Si O Si O O O Si O Si O O Si O Si O O Si Si Si O O O Si O O O Si O Si O O O Si O O O O O O O O Si Si Si Si O Si O O O O Si O O Si O Si O Si O O O Si Si Hf O O Hf Hf O O O O Hf O O O O O Hf O Hf O O O O Hf O O Hf O Hf O Hf O O O O O O Hf O O O O Hf Hf Hf O Hf O O Hf O O O Hf O Hf O O O Hf Hf O O Hf O Hf O O O Hf O Hf O Be Ge O O O O Be O Be Be O O Ge Be O Be O O", "tags": "001010101101101100101000000111100101010101101000101000101111001110101011212122221212212111121121211212122211222212112122112122122122112111121211111111111111111111", "positions_angstrom": [[5.346, 7.885, 5.555], [6.791, 5.822, 5.956], [8.14, 10.164, 10.45], [0.037, 2.566, 6.771], [1.257, 8.642, 11.348], [3.437, 4.273, 8.19], [10.419, 3.452, 11.906], [1.665, 0.792, 5.803], [4.405, 7.322, 11.545], [6.845, 1.787, 10.25], [1.586, 2.216, 6.565], [7.334, 5.085, 10.007], [10.253, 0.838, 13.049], [2.336, 8.826, 7.301], [8.087, 1.005, 9.539], [1.502, 3.231, 9.817], [7.77, 0.373, 6.404], [4.191, 5.452, 5.931], [5.577, 6.235, 11.535], [1.474, 7.513, 7.778], [4.881, 1.378, 12.196], [8.383, 5.905, 6.225], [7.542, 0.557, 7.999], [5.347, 9.317, 7.751], [9.937, 8.491, 6.015], [5.214, 8.133, 8.866], [2.143, 9.734, 5.94], [1.176, 2.186, 14.49], [7.762, 4.929, 12.681], [4.214, 8.144, 10.119], [1.343, 1.009, 13.328], [5.153, 6.782, 7.951], [8.458, 3.424, 8.09], [3.415, 3.601, 12.718], [2.932, 2.97, 9.005], [2.214, 1.419, 12.018], [5.375, 6.476, 6.354], [9.286, 7.963, 10.582], [8.534, 5.994, 7.85], [2.994, 6.493, 11.573], [9.028, 3.075, 6.592], [6.82, 7.395, 18.859], [9.892, 4.603, 9.744], [8.937, 9.77, 6.104], [0.385, 6.504, 11.883], [9.098, 7.178, 5.478], [3.725, 9.862, 5.499], [1.899, 6.135, 6.998], [9.505, 1.86, 9.846], [8.52, 4.809, 8.96], [7.775, 8.599, 10.682], [2.922, 4.879, 6.759], [5.168, 9.394, 6.123], [10.449, 7.977, 7.469], [10.28, 8.136, 11.844], [0.84, 8.941, 5.236], [6.704, 8.141, 9.573], [3.363, 3.576, 15.43], [2.159, 10.299, 14.012], [3.19, 4.505, 14.062], [6.382, 10.398, 5.69], [2.355, 1.893, 7.951], [1.682, 7.111, 10.917], [3.882, 2.504, 10.199], [6.272, 2.125, 11.714], [8.192, 1.866, 5.896], [3.554, 2.293, 11.797], [2.261, 3.598, 5.967], [1.62, 7.04, 9.325], [8.988, 4.465, 5.74], [10.458, 3.167, 10.315], [6.635, 5.038, 11.453], [3.939, 2.39, 22.339], [4.371, 6.219, 17.375], [2.65, 4.143, 22.709], [10.33, 4.874, 13.287], [1.273, 4.142, 21.239], [0.151, 9.392, 20.942], [7.931, 5.885, 20.748], [7.926, 9.387, 20.748], [6.826, 9.602, 16.737], [3.936, 9.39, 22.34], [0.976, 9.501, 17.186], [5.404, 5.891, 20.941], [5.09, 7.64, 22.76], [6.73, 4.123, 19.118], [2.677, 9.39, 20.756], [7.94, 7.84, 14.07], [6.226, 3.833, 14.91], [7.799, 2.266, 18.645], [9.597, 0.588, 15.301], [7.895, 7.639, 22.7], [6.431, 0.767, 19.133], [1.592, 4.906, 14.044], [1.273, 7.643, 21.241], [3.945, 8.19, 15.419], [2.645, 0.64, 22.711], [5.783, 7.695, 17.148], [5.282, 0.279, 15.208], [3.941, 5.89, 22.337], [4.504, 8.374, 12.747], [6.524, 4.142, 21.234], [3.477, 0.984, 17.634], [10.336, 7.643, 22.764], [5.092, 4.141, 22.762], [2.647, 7.643, 22.712], [6.266, 2.389, 17.166], [3.842, 3.832, 18.224], [9.184, 9.39, 22.332], [2.681, 5.894, 20.756], [0.154, 2.392, 20.943], [5.4, 9.392, 20.944], [1.539, 5.548, 17.033], [9.186, 2.391, 22.332], [3.982, 9.646, 14.195], [9.61, 9.932, 16.86], [5.087, 0.642, 22.764], [2.43, 2.403, 18.596], [7.894, 0.643, 22.697], [10.334, 0.641, 22.761], [2.454, 9.507, 18.491], [9.572, 5.931, 17.318], [7.897, 4.144, 22.71], [6.24, 7.38, 15.023], [6.517, 0.642, 21.232], [7.928, 2.399, 20.749], [7.9, 5.66, 18.57], [0.156, 5.893, 20.948], [10.338, 4.14, 22.763], [1.501, 0.676, 19.198], [1.271, 0.642, 21.239], [9.186, 5.889, 22.335], [9.001, 0.839, 18.083], [9.33, 6.229, 14.481], [6.52, 7.642, 21.231], [4.464, 9.104, 17.975], [2.794, 5.815, 18.518], [7.343, 8.088, 12.155], [6.753, 5.615, 16.942], [2.679, 2.388, 20.757], [5.313, 4.18, 16.734], [5.401, 2.392, 20.943], [5.414, 0.449, 17.455], [1.354, 4.228, 19.155], [4.711, 7.048, 14.658], [0.246, 4.479, 17.653], [9.246, 3.35, 14.413], [1.95, 7.616, 19.044], [8.973, 8.163, 16.0], [9.765, 8.75, 13.211], [10.033, 1.88, 14.485], [1.131, 2.929, 17.006], [1.926, 2.919, 15.647], [6.713, 10.146, 15.262], [9.232, 3.795, 18.366], [7.363, 2.064, 12.912], [7.545, 3.529, 13.894], [9.284, 10.294, 13.84], [4.182, 5.73, 14.188], [9.512, 6.727, 15.987], [5.81, 3.678, 11.616], [7.726, 9.849, 14.174]]}, "structure_after_r2SCAN": {"cell_angstrom": [10.5, 10.5, 28.0], "elements": "O O O O O O O O Si O Si O O O Si O Si O O Si O Si O O Si Si Si O O O Si O O O Si O Si O O O Si O O O O O O O O Si Si Si Si O Si O O O O Si O O Si O Si O Si O O O Si Si Hf O O Hf Hf O O O O Hf O O O O O Hf O Hf O O O O Hf O O Hf O Hf O Hf O O O O O O Hf O O O O Hf Hf Hf O Hf O O Hf O O O Hf O Hf O O O Hf Hf O O Hf O Hf O O O Hf O Hf O Be Ge O O O O Be O Be Be O O Ge Be O Be O O", "tags": "001010101101101100101000000111100101010101101000101000101111001110101011212122221212212111121121211212122211222212112122112122122122112111121211111111111111111111", "positions_angstrom": [[5.346, 7.885, 5.555], [6.791, 5.822, 5.956], [8.004, 10.234, 10.49], [0.037, 2.566, 6.771], [1.309, 8.65, 11.318], [3.437, 4.273, 8.19], [10.388, 3.444, 11.859], [1.665, 0.792, 5.803], [4.375, 7.299, 11.496], [6.908, 1.935, 10.192], [1.586, 2.216, 6.565], [7.368, 5.098, 10.022], [10.252, 0.823, 12.886], [2.336, 8.826, 7.301], [8.087, 1.039, 9.526], [1.524, 3.227, 9.834], [7.77, 0.373, 6.404], [4.191, 5.452, 5.931], [5.571, 6.255, 11.445], [1.474, 7.513, 7.778], [4.965, 1.358, 12.106], [8.383, 5.905, 6.225], [7.542, 0.557, 7.999], [5.347, 9.317, 7.751], [9.937, 8.491, 6.015], [5.214, 8.133, 8.866], [2.143, 9.734, 5.94], [1.197, 2.169, 14.31], [7.756, 4.993, 12.691], [4.187, 8.151, 10.086], [1.339, 0.943, 13.206], [5.153, 6.782, 7.951], [8.458, 3.424, 8.09], [3.405, 3.522, 12.614], [2.932, 2.97, 9.005], [2.292, 1.283, 11.931], [5.375, 6.476, 6.354], [9.344, 8.142, 10.465], [8.534, 5.994, 7.85], [2.975, 6.461, 11.527], [9.028, 3.075, 6.592], [6.798, 7.305, 18.721], [9.923, 4.595, 9.691], [8.937, 9.77, 6.104], [0.332, 6.536, 11.797], [9.098, 7.178, 5.478], [3.725, 9.862, 5.499], [1.899, 6.135, 6.998], [9.548, 1.827, 9.791], [8.52, 4.809, 8.96], [7.787, 8.633, 10.641], [2.922, 4.879, 6.759], [5.168, 9.394, 6.123], [10.449, 7.977, 7.469], [10.301, 8.203, 11.766], [0.84, 8.941, 5.236], [6.712, 8.15, 9.546], [3.371, 3.522, 15.296], [2.06, 10.213, 13.957], [3.232, 4.456, 13.947], [6.382, 10.398, 5.69], [2.355, 1.893, 7.951], [1.668, 7.103, 10.893], [3.919, 2.456, 10.135], [6.321, 2.174, 11.673], [8.192, 1.866, 5.896], [3.601, 2.208, 11.726], [2.261, 3.598, 5.967], [1.613, 7.031, 9.307], [8.988, 4.465, 5.74], [10.467, 3.155, 10.279], [6.642, 5.075, 11.455], [3.894, 2.263, 22.125], [4.419, 6.082, 17.269], [2.605, 4.016, 22.495], [10.367, 4.884, 13.221], [1.229, 4.015, 21.025], [0.107, 9.266, 20.728], [7.886, 5.758, 20.534], [7.881, 9.26, 20.534], [6.759, 9.503, 16.552], [3.891, 9.263, 22.126], [1.059, 9.411, 16.927], [5.36, 5.764, 20.727], [5.045, 7.513, 22.546], [6.65, 4.041, 18.799], [2.633, 9.264, 20.542], [7.988, 7.794, 14.012], [6.245, 3.832, 14.892], [7.81, 2.123, 18.435], [9.616, 0.607, 15.155], [7.851, 7.512, 22.486], [6.416, 0.654, 18.94], [1.642, 4.906, 13.899], [1.228, 7.516, 21.027], [3.948, 8.068, 15.344], [2.6, 0.514, 22.496], [5.784, 7.622, 17.0], [5.23, 0.192, 15.028], [3.897, 5.763, 22.123], [4.489, 8.358, 12.685], [6.48, 4.015, 21.02], [3.458, 0.895, 17.421], [10.291, 7.516, 22.55], [5.047, 4.014, 22.547], [2.603, 7.516, 22.498], [6.328, 2.222, 16.966], [3.822, 3.721, 18.109], [9.139, 9.263, 22.118], [2.636, 5.767, 20.541], [0.109, 2.266, 20.729], [5.355, 9.266, 20.73], [1.552, 5.413, 16.809], [9.141, 2.264, 22.118], [3.884, 9.546, 14.149], [9.707, 9.905, 16.68], [5.043, 0.515, 22.549], [2.399, 2.278, 18.394], [7.85, 0.516, 22.483], [10.29, 0.514, 22.547], [2.465, 9.381, 18.313], [9.638, 5.911, 17.249], [7.852, 4.017, 22.496], [6.253, 7.322, 14.863], [6.472, 0.515, 21.017], [7.883, 2.272, 20.534], [7.924, 5.6, 18.396], [0.112, 5.766, 20.734], [10.294, 4.013, 22.549], [1.478, 0.55, 18.983], [1.226, 0.515, 21.025], [9.141, 5.762, 22.12], [9.044, 0.706, 17.971], [9.41, 6.223, 14.438], [6.475, 7.515, 21.017], [4.454, 9.011, 17.843], [2.77, 5.697, 18.318], [7.43, 7.998, 12.079], [6.835, 5.63, 16.762], [2.635, 2.261, 20.543], [5.438, 4.123, 16.801], [5.357, 2.266, 20.729], [5.389, 0.361, 17.273], [1.3, 4.117, 18.948], [4.738, 6.98, 14.511], [0.236, 4.374, 17.452], [9.284, 3.369, 14.366], [1.916, 7.494, 18.822], [9.0, 8.141, 15.93], [9.804, 8.762, 13.159], [10.056, 1.898, 14.341], [1.109, 2.82, 16.807], [1.955, 2.869, 15.483], [6.67, 10.078, 15.092], [9.183, 3.692, 18.095], [7.42, 2.116, 12.863], [7.568, 3.563, 13.879], [9.275, 10.303, 13.722], [4.219, 5.69, 13.975], [9.584, 6.723, 15.927], [5.821, 3.716, 11.625], [7.738, 9.812, 14.062]]}, "run_times": ["melt and quench of 2 cells with the learned potential PET-MAD, 64 runs (162 atoms): 2,275 to 5,627 s each on 4 vCPUs (AMD EPYC, Intel Xeon).", "r²SCAN relaxation, 128 runs (162 atoms): 109 to 960 s each on 16 vCPUs (AMD EPYC, Intel Xeon).", "HSE06 single point, 4 runs (162 atoms): 334 to 816 s each on 16 vCPUs (AMD EPYC, Intel Xeon)."]}